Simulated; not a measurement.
{"formula": "Nb4InB2S", "space_group": "P-6m2", "property": "electric field gradients and quadrupole couplings", "method": {"name": "r²SCAN", "program": "dft", "known_error": "In our tests on 74 crystals, 83 quadrupole couplings of various elements lay typically 10% from the measured ones, and within 25% four times in five, though small ones can be far off."}, "notes": ["The gradients are for atoms at rest. Vzz is the tensor's principal value of largest size. A coupling is the size of eQVzz/h, for the isotope's tabulated quadrupole moment Q (Stone, IAEA, INDC(NDS)-0833, 2021). A site's number counts its element's sites in the structure's order.", "Spin–orbit coupling is left out, which can move the gradients at and beside In. In our tests it moved some heavy elements' by next to nothing, and Bi's in Bi₂Se₃ by over half.", "At Nb1, Nb2, B and S, a coarser mesh of k-points may change the gradient by up to a quarter, or by 0.04 × 10²¹ V/m² where it is small."], "values": {"sites": {"Nb1": {"Vzz_1e21_V_per_m2": -0.78, "asymmetry": 0.0, "isotope": "93Nb", "quadrupole_coupling_size_MHz": 6.02, "highest_NQR_line_MHz": 1.0}, "Nb2": {"Vzz_1e21_V_per_m2": 4.62, "asymmetry": 0.0, "isotope": "93Nb", "quadrupole_coupling_size_MHz": 35.8, "highest_NQR_line_MHz": 5.96}, "In": {"Vzz_1e21_V_per_m2": -22.1, "asymmetry": 0.0, "Vzz_axis": "along c", "isotope": "115In", "quadrupole_coupling_size_MHz": 412, "highest_NQR_line_MHz": 68.6}, "B": {"Vzz_1e21_V_per_m2": 0.11, "asymmetry": 0.0, "isotope": "11B", "quadrupole_coupling_size_MHz": 0.109, "highest_NQR_line_MHz": 0.055}, "S": {"Vzz_1e21_V_per_m2": 1.62, "asymmetry": 0.0, "isotope": "33S", "quadrupole_coupling_size_MHz": 2.72, "highest_NQR_line_MHz": 1.36}}}, "structure": {"cell": {"a": 3.313, "c": 12.948}, "sites": [["Nb", "2g", 0, 0, 0.3684], ["Nb", "2h", "1/3", "2/3", 0.1838], ["In", "1a", 0, 0, 0], ["B", "2i", "2/3", "1/3", 0.2723], ["S", "1d", "1/3", "2/3", 0.5]], "relaxed_in": "r²SCAN", "starting_structure": "a calculated one from the Open Quantum Materials Database"}, "ground_state": {"method": "r²SCAN", "program": "dft", "energy_above_hull_meV_per_atom": 0, "magnetic_order": "none"}, "notes_on_the_results": {"notes": ["By Löwdin's projections, In's p orbital along the axis of Vzz holds 0.94 electrons, and the two across it 0.62 each on average. These counts move charge from anions to cations, so they compare only between sites with like neighbours, and to about 0.03 electron. In our tests such counts followed large changes of a gradient, but not always those of about 10%."]}, "run_times": {"this_property": ["r²SCAN single point with electric field gradients (8 atoms, 4,375 k-points): 15 s on 16 vCPUs (AMD EPYC).", "r²SCAN single point with electric field gradients (8 atoms, 1,805 k-points): 22 s on 4 vCPUs (AMD EPYC).", "r²SCAN single point (8 atoms, 900 k-points): 21 s on 4 vCPUs (AMD EPYC).", "Together these used 6.9 vCPU-minutes."]}}